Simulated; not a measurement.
{"material": "Zr₆FeAl₂ on 4H-SiC(0001)", "family": "contacts to silicon carbide", "design": {"semiconductor": "4H-SiC", "face": "(0001)", "contact": "Zr6FeAl2"}, "name": "Zr₆FeAl₂ on 4H-SiC(0001)", "semiconductor": "4H-SiC", "semiconductor_face": "(0001)", "contact": "Zr6FeAl2", "contact_structure": "relaxed from COD 8104156", "contact_space_group": "P-62m", "spin": "none, so any magnetic order is left out", "terminating_element": null, "segregated_element": null, "method": "Periodic cells of alternating semiconductor and contact, each with two interfaces and its own orientation of the contact, which takes the strain. The learned potential PET-MAD chose each cell's endings and arrangement. Our DFT code then relaxed all but the semiconductor's middle in r²SCAN (PAW, 480 eV). A barrier joins r²SCAN's Fermi level to the bulk's HSE06 band edges through the electrostatic potential in that middle, with spin–orbit coupling in the valence edge. It is the named face's, and the interface energy is the mean of that face's and the opposite one's. The interface energy is against the bulk semiconductor and the strained contact, whose strain energy is the learned potential's, at the chemical potentials given, which are in the middle of any range that is left free, and against the pure element for any added atoms. That with no reservoir has each cell at the potentials that favour it least, of those that the two crystals allow. A relaxation has settled once its forces are under 0.12 eV/Å and the next step promises under 0.03 eV, or once they are under 0.35 eV/Å and two steps have gained under 0.03 eV.", "check_against_measurements": {"summary": "This method failed its comparison with measurements on such contacts. Against 8 published barriers of cleanly laid or reacted contacts on bare 6H-SiC, it was 0.39 eV off (root mean square), and 0.18 eV too high on average. Seven more, on oxygen-covered 3C-SiC, were 0.71 eV too low. Over all 15, the difference between two contacts was 0.51 eV off, which is worse than the 0.41 eV of predicting none, and had the right sign in only 12 of 23 pairs that differ by 0.2 eV or more. Most compounds, and interface energies, are unchecked. The calculated gaps are 0.11 to 0.14 eV under the measured ones in Hara's thesis (Kyoto University). So these values are this method's, and aren't known to be a real contact's.", "properties": {}}, "notes": ["with one cell, the barrier is that of the arrangement found, and another search could give a different one", "on this polar face the barrier is rough, as the potential's slope in the semiconductor's middle is followed in a straight line to the face", "every interface is clean and at 0 K; the search lets the outer 3 to 4 Å of each crystal mix, which for a reactive metal can take up most or all of the contact, as that may be only 11 Å thick", "the search is short and can miss the lowest arrangement, and the barriers have no image lowering or band bending", "the k-mesh is shifted to leave out the zone's centre, so states at a band's very edge aren't sampled; a negative barrier means that the Fermi level lies in the band, and its size is rough", "VASP supplied the band edges' small steps from the k-mesh to the true extrema, and the spin–orbit shift", "the search could add or remove outer atoms, so the element that meets the contact needn't be the one that usually ends this face"], "electron_barrier_eV": 0.7, "hole_barrier_eV": 2.44, "hse06_band_gap_eV": 3.14, "interface_energy_J_per_m2": 1.34, "interface_energy_with_no_reservoir_J_per_m2": 1.34, "values_are": "means over the cells", "cells_without_a_result": 0, "barrier_standard_error_eV": 0.27, "barrier_standard_error_is": "from the 0.27 eV by which such a contact's cells usually scatter", "chemical_potentials_against_the_elements_eV": {"Si": -0.36, "C": -0.36, "Zr": -0.14, "Fe": -0.82, "Al": -0.41}, "cells": [{"contact_face": "(0001)", "contact_strains_percent": [2.3, 2.3], "area_angstrom2": 57.4, "formula": "C53Al8Fe4Si53Zr24", "electron_barrier_eV": 0.7, "hole_barrier_eV": 2.44, "interface_energy_J_per_m2": 1.34, "rough_electron_barrier_at_the_opposite_face_eV": 2.26, "k_mesh": [4, 4, 1], "largest_force_eV_per_angstrom": 0.071, "relaxation_settled": true, "thickest_mixed_layer_angstrom": 0.4, "contact_atoms": 36, "contact_atoms_over_3.6_angstrom_from_the_semiconductors": 19, "structure_from_the_learned_potential": {"lattice_angstrom": [[-1.538, 7.991, 0.0], [-6.152, -5.327, 0.0], [-0.444, 1.518, 32.149]], "species": ["Zr", "Zr", "Fe", "Zr", "Al", "Al", "Zr", "Zr", "Zr", "Zr", "Zr", "Zr", "Si", "Si", "Si", "Si", "C", "C", "C", "C", "C", "C", "C", "Si", "Si", "Si", "Si", "Si", "Si", "Si", "C", "C", "C", "C", "C", "C", "C", "Si", "Si", "Si", "Si", "Si", "Si", "Si", "C", "C", "C", "C", "C", "C", "C", "Si", "Si", "Si", "Si", "Si", "Si", "Si", "C", "C", "C", "C", "C", "C", "C", "Si", "Si", "Si", "Si", "Si", "Si", "Si", "C", "C", "C", "C", "C", "C", "C", "Si", "Si", "Si", "Si", "Si", "Si", "Si", "C", "C", "C", "C", "C", "C", "C", "Si", "Si", "Si", "Si", "Si", "Si", "Si", "C", "C", "C", "C", "C", "C", "C", "Si", "Si", "Si", "Si", "Si", "Si", "Si", "Fe", "C", "C", "C", "C", "Zr", "Zr", "Zr", "Al", "Al", "Zr", "Zr", "Zr", "Fe", "Al", "Zr", "Zr", "Zr", "Al", "Fe", "Zr", "Zr", "Zr", "Zr", "Al", "Al", "Zr", "Zr"], "cartesian_positions_angstrom": [[-2.895, 1.073, -13.69], [-4.894, -2.676, -13.678], [-5.959, 2.181, -13.747], [-2.215, 5.33, -13.639], [-2.806, -1.356, -12.157], [-1.236, 2.869, -12.236], [-5.521, 0.267, -12.151], [-4.552, 3.395, -12.005], [-0.138, -0.026, -11.79], [-3.075, 1.292, -10.198], [-1.593, 4.661, -10.099], [-4.69, -1.783, -9.942], [-5.967, 1.719, -9.881], [-0.514, 1.834, -9.778], [-1.725, -1.134, -9.686], [-4.197, 4.544, -9.655], [-6.145, 1.774, -7.938], [-3.083, 1.757, -7.906], [-6.156, -3.528, -7.891], [-4.611, -0.911, -7.849], [-1.543, 4.448, -7.848], [-1.548, -0.89, -7.805], [-4.614, 4.451, -7.812], [-4.6, 0.868, -7.294], [-3.055, 3.517, -7.275], [-6.163, 3.546, -7.293], [-1.562, 0.901, -7.265], [-6.17, -1.751, -7.241], [-1.535, 6.208, -7.257], [-3.089, -1.763, -7.186], [-1.536, 0.891, -5.352], [-3.076, 3.546, -5.351], [-6.151, -1.779, -5.337], [-1.528, 6.221, -5.35], [-3.076, -1.776, -5.31], [-4.617, 0.889, -5.364], [-6.157, 3.547, -5.376], [-6.152, -3.555, -4.732], [-1.541, 4.438, -4.735], [-4.618, -0.883, -4.726], [-6.147, 1.776, -4.734], [-1.53, -0.884, -4.727], [-3.079, 1.774, -4.737], [-4.613, 4.43, -4.732], [-6.152, -3.552, -2.836], [-1.538, 4.44, -2.836], [-4.614, -0.888, -2.836], [-6.152, 1.776, -2.836], [-1.538, -0.888, -2.836], [-3.076, 1.776, -2.836], [-4.614, 4.44, -2.836], [-4.614, -2.664, -2.205], [-6.152, 0.0, -2.205], [-3.076, 0.0, -2.205], [-4.614, 2.664, -2.205], [0.0, 0.0, -2.205], [-1.538, 2.664, -2.205], [-3.076, 5.327, -2.205], [-4.614, -2.664, -0.312], [-6.152, 0.0, -0.312], [-3.076, 0.0, -0.312], [-4.614, 2.664, -0.312], [0.0, 0.0, -0.312], [-1.538, 2.664, -0.312], [-3.076, 5.327, -0.312], [-6.152, -3.552, 0.312], [-1.538, 4.44, 0.312], [-4.614, -0.888, 0.312], [-6.152, 1.776, 0.312], [-1.538, -0.888, 0.312], [-3.076, 1.776, 0.312], [-4.614, 4.44, 0.312], [-6.152, -3.552, 2.199], [-1.538, 4.44, 2.199], [-4.614, -0.888, 2.199], [-6.152, 1.776, 2.199], [-1.538, -0.888, 2.199], [-3.076, 1.776, 2.199], [-4.614, 4.44, 2.199], [-1.538, 0.888, 2.83], [-3.076, 3.552, 2.83], [-6.152, -1.776, 2.83], [-1.538, 6.215, 2.83], [-3.076, -1.776, 2.83], [-4.614, 0.888, 2.83], [-6.152, 3.552, 2.83], [-1.528, 0.888, 4.726], [-3.09, 3.561, 4.736], [-6.153, -1.786, 4.731], [-1.519, 6.22, 4.735], [-3.062, -1.782, 4.729], [-4.622, 0.892, 4.71], [-6.161, 3.556, 4.795], [-6.175, -3.542, 5.401], [-1.538, 4.44, 5.322], [-4.604, -0.885, 5.298], [-6.14, 1.767, 5.386], [-1.52, -0.889, 5.332], [-3.079, 1.767, 5.296], [-4.621, 4.452, 5.392], [-3.089, 1.747, 7.14], [-4.588, -0.872, 7.147], [-1.541, 4.44, 7.193], [-1.496, -0.88, 7.195], [-4.634, 4.448, 7.374], [-6.118, 1.743, 7.361], [-6.208, -3.506, 7.385], [-3.035, -0.015, 7.814], [-3.026, 5.35, 7.852], [-6.128, -0.104, 7.851], [-1.708, 2.718, 7.866], [-4.546, 2.622, 7.864], [-4.668, -2.558, 7.888], [-7.673, 2.659, 7.916], [-1.376, -1.013, 9.392], [-5.929, -0.731, 9.661], [-2.565, 2.949, 9.669], [-3.972, 2.542, 9.676], [-4.985, -1.86, 9.731], [-4.769, 4.86, 10.207], [-6.007, 1.748, 10.2], [-0.42, 1.708, 10.221], [-3.307, -0.071, 10.365], [-1.781, 4.762, 10.454], [-3.271, 2.481, 11.863], [-5.367, -1.164, 11.929], [-2.677, 7.02, 11.982], [-6.386, 3.613, 12.036], [-1.741, 4.548, 13.466], [-4.813, 4.951, 13.578], [-5.958, 1.686, 13.593], [-0.552, 1.697, 13.611], [-3.294, 0.103, 13.711], [-6.344, 3.668, 15.202], [-2.616, 6.814, 15.226], [-3.254, 2.651, 15.24], [-5.475, -1.159, 15.249], [-4.818, 4.988, 16.837], [-1.716, 4.553, 16.918], [-3.262, 0.108, 16.781], [-0.56, 1.646, 16.855], [-5.963, 1.69, 16.815]]}, "structure_relaxed_in_r2scan": {"lattice_angstrom": [[-1.538, 7.991, 0.0], [-6.152, -5.327, 0.0], [-0.464, 1.604, 32.121]], "species": ["Zr", "Zr", "Fe", "Zr", "Al", "Al", "Zr", "Zr", "Zr", "Zr", "Zr", "Zr", "Si", "Si", "Si", "Si", "C", "C", "C", "C", "C", "C", "C", "Si", "Si", "Si", "Si", "Si", "Si", "Si", "C", "C", "C", "C", "C", "C", "C", "Si", "Si", "Si", "Si", "Si", "Si", "Si", "C", "C", "C", "C", "C", "C", "C", "Si", "Si", "Si", "Si", "Si", "Si", "Si", "C", "C", "C", "C", "C", "C", "C", "Si", "Si", "Si", "Si", "Si", "Si", "Si", "C", "C", "C", "C", "C", "C", "C", "Si", "Si", "Si", "Si", "Si", "Si", "Si", "C", "C", "C", "C", "C", "C", "C", "Si", "Si", "Si", "Si", "Si", "Si", "Si", "C", "C", "C", "C", "C", "C", "C", "Si", "Si", "Si", "Si", "Si", "Si", "Si", "Fe", "C", "C", "C", "C", "Zr", "Zr", "Zr", "Al", "Al", "Zr", "Zr", "Zr", "Fe", "Al", "Zr", "Zr", "Zr", "Al", "Fe", "Zr", "Zr", "Zr", "Zr", "Al", "Al", "Zr", "Zr"], "cartesian_positions_angstrom": [[-2.835, 1.1, -13.588], [-4.964, -2.739, -13.679], [-5.94, 2.17, -13.699], [-2.221, 5.203, -13.594], [-2.836, -1.412, -12.074], [-1.167, 2.792, -11.982], [-5.512, 0.244, -12.123], [-4.524, 3.412, -11.977], [-0.165, -0.12, -11.825], [-3.136, 1.237, -10.216], [-1.688, 4.854, -10.182], [-4.832, -1.814, -9.913], [-6.013, 1.715, -9.858], [-0.47, 1.555, -9.754], [-1.772, -1.072, -9.658], [-4.269, 4.538, -9.634], [-6.151, 1.779, -7.933], [-3.081, 1.76, -7.91], [-6.164, -3.54, -7.902], [-4.618, -0.909, -7.849], [-1.548, 4.454, -7.898], [-1.562, -0.886, -7.781], [-4.618, 4.447, -7.796], [-4.603, 0.875, -7.293], [-3.051, 3.521, -7.277], [-6.162, 3.542, -7.276], [-1.585, 0.903, -7.24], [-6.188, -1.741, -7.246], [-1.542, 6.204, -7.26], [-3.103, -1.765, -7.178], [-1.538, 0.892, -5.339], [-3.074, 3.548, -5.352], [-6.158, -1.781, -5.344], [-1.531, 6.217, -5.35], [-3.08, -1.776, -5.304], [-4.62, 0.89, -5.363], [-6.162, 3.548, -5.366], [-6.156, -3.553, -4.73], [-1.543, 4.438, -4.734], [-4.622, -0.882, -4.728], [-6.15, 1.774, -4.735], [-1.533, -0.886, -4.727], [-3.082, 1.777, -4.735], [-4.614, 4.431, -4.734], [-6.152, -3.552, -2.836], [-1.538, 4.44, -2.836], [-4.614, -0.888, -2.836], [-6.152, 1.776, -2.836], [-1.538, -0.888, -2.836], [-3.076, 1.776, -2.836], [-4.614, 4.44, -2.836], [-4.614, -2.664, -2.205], [-6.152, 0.0, -2.205], [-3.076, 0.0, -2.205], [-4.614, 2.664, -2.205], [0.0, 0.0, -2.205], [-1.538, 2.664, -2.205], [-3.076, 5.327, -2.205], [-4.614, -2.664, -0.312], [-6.152, 0.0, -0.312], [-3.076, 0.0, -0.312], [-4.614, 2.664, -0.312], [0.0, 0.0, -0.312], [-1.538, 2.664, -0.312], [-3.076, 5.327, -0.312], [-6.152, -3.552, 0.312], [-1.538, 4.44, 0.312], [-4.614, -0.888, 0.312], [-6.152, 1.776, 0.312], [-1.538, -0.888, 0.312], [-3.076, 1.776, 0.312], [-4.614, 4.44, 0.312], [-6.152, -3.552, 2.199], [-1.538, 4.44, 2.199], [-4.614, -0.888, 2.199], [-6.152, 1.776, 2.199], [-1.538, -0.888, 2.199], [-3.076, 1.776, 2.199], [-4.614, 4.44, 2.199], [-1.538, 0.888, 2.83], [-3.076, 3.552, 2.83], [-6.152, -1.776, 2.83], [-1.538, 6.215, 2.83], [-3.076, -1.776, 2.83], [-4.614, 0.888, 2.83], [-6.152, 3.552, 2.83], [-1.531, 0.884, 4.722], [-3.09, 3.56, 4.733], [-6.153, -1.784, 4.723], [-1.524, 6.219, 4.734], [-3.065, -1.779, 4.729], [-4.621, 0.89, 4.707], [-6.161, 3.55, 4.783], [-6.174, -3.546, 5.388], [-1.537, 4.439, 5.327], [-4.607, -0.884, 5.306], [-6.141, 1.764, 5.386], [-1.522, -0.89, 5.344], [-3.078, 1.766, 5.298], [-4.624, 4.45, 5.388], [-3.095, 1.752, 7.138], [-4.598, -0.866, 7.15], [-1.543, 4.435, 7.197], [-1.509, -0.879, 7.208], [-4.642, 4.45, 7.36], [-6.125, 1.75, 7.358], [-6.206, -3.512, 7.34], [-3.052, -0.008, 7.827], [-3.042, 5.346, 7.861], [-6.132, -0.092, 7.861], [-1.695, 2.701, 7.861], [-4.548, 2.63, 7.879], [-4.69, -2.556, 7.897], [-7.675, 2.671, 7.933], [-1.413, -0.979, 9.359], [-5.925, -0.669, 9.686], [-2.529, 2.963, 9.657], [-3.939, 2.542, 9.699], [-5.071, -1.904, 9.716], [-4.833, 4.916, 10.267], [-5.931, 1.742, 10.272], [-0.425, 1.644, 10.303], [-3.278, 0.052, 10.408], [-1.803, 4.792, 10.373], [-3.219, 2.608, 11.887], [-5.474, -1.135, 11.899], [-2.678, 6.979, 11.96], [-6.435, 3.612, 12.043], [-1.757, 4.596, 13.577], [-4.826, 4.996, 13.568], [-5.985, 1.717, 13.61], [-0.572, 1.706, 13.6], [-3.311, 0.135, 13.636], [-6.347, 3.716, 15.242], [-2.65, 6.912, 15.236], [-3.317, 2.651, 15.203], [-5.435, -1.118, 15.233], [-4.836, 5.044, 16.861], [-1.747, 4.582, 16.828], [-3.287, 0.174, 16.853], [-0.613, 1.694, 16.884], [-6.001, 1.708, 16.835]]}}], "run_times": ["structure search with the learned potential PET-MAD (142 atoms): 1,072 s on 16 vCPUs (AMD EPYC).", "r²SCAN relaxation in our DFT code (142 atoms): 195 s on 16 vCPUs (Intel Xeon).", "r²SCAN single point in our DFT code (142 atoms): 292 s on 16 vCPUs (AMD EPYC)."]}